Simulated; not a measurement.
{"series": "Ions by the loss of X from Zn(NMe3)X2, in the gas", "what_changes": "the ligand X", "about": "These values are gathered from the members' own records, and the series may have further members that aren't given here. A pair of members is compared in the methods that have both. The methods disagree on it if two put it in opposite orders, each by more than any stated margin, and it's otherwise too close to tell if one is within that margin. Signs are counted likewise. A percentage is null where the mean size is within the margin. Agreement between methods doesn't show that they're right.", "quantities": [{"quantity": "the threshold at 0 K of dissociative attachment, with the electron on what is lost, in eV", "methods_and_checks": ["A threshold is the least energy that an electron has to bring for the parts at rest, with no barrier or resonance calculated, and a negative one means that the step gives out energy. Single points in PySCF, in a triple-zeta basis with diffuse functions (quadruple zeta for CCSD(T)), on ωB97X-D3(BJ) structures, with a shared spin–orbit shift and, unless the value is vertical, zero-point energy. A member may never have been made. Each ion has the lowest form that any start reached. Other isomers weren't searched for, and may lie lower. Thresholds of attachment aren't checked against measurements."], "members": [{"member": "e⁻ + ZnMe2(NMe3) → ZnMe(NMe3) + CH3⁻ (X = Me)", "ωB97M-V": 3.16, "PBE0-D3(BJ)": 3.13, "r²SCAN-D4": 3.06, "B2GP-PLYP-D3(BJ)": 3.15}, {"member": "e⁻ + ZnEt2(NMe3) → ZnEt(NMe3) + C2H5⁻ (X = Et)", "ωB97M-V": 3.16, "PBE0-D3(BJ)": 3.13, "r²SCAN-D4": 3.07, "B2GP-PLYP-D3(BJ)": 3.17}, {"member": "e⁻ + ZnCl2(NMe3) → ZnCl(NMe3) + Cl⁻ (X = Cl)", "ωB97M-V": 1.12, "PBE0-D3(BJ)": 1.09, "r²SCAN-D4": 1.06, "B2GP-PLYP-D3(BJ)": 1.13}], "agreement": {"margin": 0.05, "all methods": {"on_each_member's_sign": {"agree": 3, "disagree": 0}, "on_each_pair's_order": {"agree": 2, "disagree": 0, "too_close_to_tell": 1}}, "PBE0-D3(BJ) against ωB97M-V": {"on_each_member's_sign": {"agree": 3, "disagree": 0}, "on_each_pair's_order": {"agree": 2, "disagree": 0, "too_close_to_tell": 1}, "mean_difference": -0.03, "mean_absolute_difference_as_percent_of_the_mean_size": 1.2, "mean_absolute_difference_in_changes_between_members_as_percent_of_their_mean_size": 0.0}, "r²SCAN-D4 against ωB97M-V": {"on_each_member's_sign": {"agree": 3, "disagree": 0}, "on_each_pair's_order": {"agree": 2, "disagree": 0, "too_close_to_tell": 1}, "mean_difference": -0.0833, "mean_absolute_difference_as_percent_of_the_mean_size": 3.4, "mean_absolute_difference_in_changes_between_members_as_percent_of_their_mean_size": 2.0}, "B2GP-PLYP-D3(BJ) against ωB97M-V": {"on_each_member's_sign": {"agree": 3, "disagree": 0}, "on_each_pair's_order": {"agree": 2, "disagree": 0, "too_close_to_tell": 1}, "mean_difference": 0.00333, "mean_absolute_difference_as_percent_of_the_mean_size": 0.4, "mean_absolute_difference_in_changes_between_members_as_percent_of_their_mean_size": 1.0}}}, {"quantity": "the threshold at 0 K of dissociative ionisation, in eV", "methods_and_checks": ["A threshold is the least energy that an electron has to bring for the parts at rest, with no barrier or resonance calculated, and a negative one means that the step gives out energy. Single points in PySCF, in a triple-zeta basis with diffuse functions (quadruple zeta for CCSD(T)), on ωB97X-D3(BJ) structures, with a shared spin–orbit shift and, unless the value is vertical, zero-point energy. A member may never have been made. Each ion has the lowest form that any start reached. Other isomers weren't searched for, and may lie lower. The check that follows covers only the members that are marked as within it. On 16 measured thresholds of dissociative ionisation (of halomethanes, three hydrides and three carbonyls), ωB97M-V is off by a mean of 0.25 eV (2.1%), which passes the limit of 3% that was set beforehand, as do its trends."], "members": [{"member": "e⁻ + ZnMe2(NMe3) → ZnMe(NMe3)⁺ + CH3 + 2 e⁻ (X = Me)", "ωB97M-V": 7.89, "PBE0-D3(BJ)": 7.76, "r²SCAN-D4": 7.7, "B2GP-PLYP-D3(BJ)": 7.72}, {"member": "e⁻ + ZnEt2(NMe3) → ZnEt(NMe3)⁺ + C2H5 + 2 e⁻ (X = Et)", "ωB97M-V": 7.55, "PBE0-D3(BJ)": 7.4, "r²SCAN-D4": 7.34, "B2GP-PLYP-D3(BJ)": 7.4}, {"member": "e⁻ + ZnCl2(NMe3) → ZnCl(NMe3)⁺ + Cl + 2 e⁻ (X = Cl)", "ωB97M-V": 10.44, "PBE0-D3(BJ)": 10.38, "r²SCAN-D4": 10.47, "B2GP-PLYP-D3(BJ)": 10.34}], "agreement": {"margin": 0.05, "all methods": {"on_each_member's_sign": {"agree": 3, "disagree": 0}, "on_each_pair's_order": {"agree": 3, "disagree": 0}}, "PBE0-D3(BJ) against ωB97M-V": {"on_each_member's_sign": {"agree": 3, "disagree": 0}, "on_each_pair's_order": {"agree": 3, "disagree": 0}, "mean_difference": -0.113, "mean_absolute_difference_as_percent_of_the_mean_size": 1.3, "mean_absolute_difference_in_changes_between_members_as_percent_of_their_mean_size": 3.1}, "r²SCAN-D4 against ωB97M-V": {"on_each_member's_sign": {"agree": 3, "disagree": 0}, "on_each_pair's_order": {"agree": 3, "disagree": 0}, "mean_difference": -0.123, "mean_absolute_difference_as_percent_of_the_mean_size": 1.7, "mean_absolute_difference_in_changes_between_members_as_percent_of_their_mean_size": 8.3}, "B2GP-PLYP-D3(BJ) against ωB97M-V": {"on_each_member's_sign": {"agree": 3, "disagree": 0}, "on_each_pair's_order": {"agree": 3, "disagree": 0}, "mean_difference": -0.14, "mean_absolute_difference_as_percent_of_the_mean_size": 1.6, "mean_absolute_difference_in_changes_between_members_as_percent_of_their_mean_size": 2.4}}}, {"quantity": "the threshold at 0 K of dissociative attachment, with the electron on what remains, in eV", "methods_and_checks": ["A threshold is the least energy that an electron has to bring for the parts at rest, with no barrier or resonance calculated, and a negative one means that the step gives out energy. Single points in PySCF, in a triple-zeta basis with diffuse functions (quadruple zeta for CCSD(T)), on ωB97X-D3(BJ) structures, with a shared spin–orbit shift and, unless the value is vertical, zero-point energy. A member may never have been made. Each ion has the lowest form that any start reached. Other isomers weren't searched for, and may lie lower. Thresholds of attachment aren't checked against measurements."], "members": [{"member": "e⁻ + ZnMe2(NMe3) → ZnMe(NMe3)⁻ (as loosely held pieces) + CH3 (X = Me)", "note": "ZnMe(NMe3)⁻ has 1 stretched or broken Zn–N bond (4.54 Å). Without the long bond, its pieces are CH3Zn (Hirshfeld charge -0.90) and C3H9N (Hirshfeld charge -0.10). So this value isn't comparable with an intact ion's. In ωB97M-V the form found of ZnMe(NMe3)⁻ lies 0.69 eV above Zn(NMe2)⁻ and C2H6, which were calculated separately, so it's at best metastable, and a loose complex of those would be lower.", "ωB97M-V": 2.62, "PBE0-D3(BJ)": 2.51, "r²SCAN-D4": 2.46, "B2GP-PLYP-D3(BJ)": 2.6}, {"member": "e⁻ + ZnEt2(NMe3) → ZnEt(NMe3)⁻ (as loosely held pieces) + C2H5 (X = Et)", "note": "ZnEt(NMe3)⁻ has 1 stretched or broken Zn–N bond (4.51 Å). Without the long bond, its pieces are C2H5Zn (Hirshfeld charge -0.90) and C3H9N (Hirshfeld charge -0.10). So this value isn't comparable with an intact ion's. In ωB97M-V the form found of ZnEt(NMe3)⁻ lies 0.89 eV above Zn(NMe2)⁻ and C3H8, which were calculated separately, so it's at best metastable, and a loose complex of those would be lower.", "ωB97M-V": 2.32, "PBE0-D3(BJ)": 2.21, "r²SCAN-D4": 2.15, "B2GP-PLYP-D3(BJ)": 2.33}, {"member": "e⁻ + ZnCl2(NMe3) → ZnCl(NMe3)⁻ (as loosely held pieces) + Cl (X = Cl)", "note": "ZnCl(NMe3)⁻ has 1 stretched or broken Zn–N bond (4.78 Å). Without the long bond, its pieces are ZnCl (Hirshfeld charge -0.87) and C3H9N (Hirshfeld charge -0.13). So this value isn't comparable with an intact ion's.", "ωB97M-V": 3.1, "PBE0-D3(BJ)": 3.08, "r²SCAN-D4": 3.18, "B2GP-PLYP-D3(BJ)": 3.13}], "agreement": {"margin": 0.05, "all methods": {"on_each_member's_sign": {"agree": 3, "disagree": 0}, "on_each_pair's_order": {"agree": 3, "disagree": 0}}, "PBE0-D3(BJ) against ωB97M-V": {"on_each_member's_sign": {"agree": 3, "disagree": 0}, "on_each_pair's_order": {"agree": 3, "disagree": 0}, "mean_difference": -0.08, "mean_absolute_difference_as_percent_of_the_mean_size": 3.0, "mean_absolute_difference_in_changes_between_members_as_percent_of_their_mean_size": 11.5}, "r²SCAN-D4 against ωB97M-V": {"on_each_member's_sign": {"agree": 3, "disagree": 0}, "on_each_pair's_order": {"agree": 3, "disagree": 0}, "mean_difference": -0.0833, "mean_absolute_difference_as_percent_of_the_mean_size": 5.1, "mean_absolute_difference_in_changes_between_members_as_percent_of_their_mean_size": 32.1}, "B2GP-PLYP-D3(BJ) against ωB97M-V": {"on_each_member's_sign": {"agree": 3, "disagree": 0}, "on_each_pair's_order": {"agree": 3, "disagree": 0}, "mean_difference": 0.00667, "mean_absolute_difference_as_percent_of_the_mean_size": 0.7, "mean_absolute_difference_in_changes_between_members_as_percent_of_their_mean_size": 6.4}}}]}